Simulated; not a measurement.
{"formula": "SiO2", "space_group": "Pm-3m", "property": "band gap under pressure", "method": {"name": "r²SCAN, from cells of slightly less and more volume with the shape and atoms relaxed, at 0 K", "program": "dft", "known_error": "In our tests of r²SCAN on nine mostly stiff crystals without moments, the gap's dE/d ln V was on average 1.0 eV from the measured one and its dE/dP 7 meV per GPa, though a soft crystal's error per GPa can be many times that."}, "notes": ["The remaining notes are on the crystal's structure and ground state.", "A real form can lie above another if it is made at high pressure or temperature. DFT can also misrank two forms, as r²SCAN puts rutile above anatase, and hcp Co above bcc.", "The gap in r²SCAN is typically 20 to 30% too narrow, by our tests."], "caution": "Some of these results are doubtful; see the notes after them.", "values": {"gap_slope_with_pressure_meV_per_GPa": null, "gap_slope_with_log_volume_eV": null, "least_direct_gap_slope_with_log_volume_eV": null, "hydrostatic_bulk_modulus_GPa": 43.2}, "measured": ["Measured on SiO2 (amorphous, fused silica): bulk modulus 36.9 GPa (Corning 7940).", "Measured on SiO2 (amorphous, fused silica): bulk modulus 37 GPa (298 K, adiabatic).", "Measured on SiO2 (amorphous, fused silica): bulk modulus 38 GPa."], "structure": {"cell": {"a": 11.909}, "sites": [["Si", "24k", 0, 0.1833, 0.3689], ["O", "12h", 0.2166, 0.5, 0], ["O", "12i", 0, 0.2965, 0.2965], ["O", "24m", 0.1109, 0.1109, 0.3396]], "relaxed_in": "r²SCAN", "starting_structure": "a measured one from the Crystallography Open Database"}, "ground_state": {"method": "r²SCAN", "program": "dft", "energy_above_hull_meV_per_atom": 25, "band_gap_eV": 6.37, "magnetic_order": "none"}, "notes_on_the_results": {"notes": ["With 2% less and more volume (steps of 0.02 in ln V), and the shape and atoms relaxed, the pressure changes by +0.65 and −1.08 GPa, which is a bulk modulus of 43.2 GPa.", "The r²SCAN gap changes by +48 meV when squeezed and by −31 meV when stretched. Those make no single slope. The squeezed side alone gives a dE/d ln V of −2.42 eV and the stretched side −1.56, and neither counts as a result.", "The least direct gap changes by +50 meV when squeezed and by −33 meV when stretched. Those make no single slope. The squeezed side alone gives a dE/d ln V of −2.48 eV and the stretched side −1.63, and neither counts as a result.", "Its elastic constants didn't settle whether the structure is mechanically stable, and these results are for it with its symmetry kept.", "The remaining notes are on the crystal's structure and ground state.", "The crystal lies 25 meV per atom above another structure of this formula, a measured one (COD 9005017) in space group P3_221."]}, "run_times": {"this_property": ["r²SCAN relaxation in a fixed cell, 3 runs (72 atoms, 32 k-points): from 18 s (1 step) to 46 s (6 steps) on 16 vCPUs (AMD EPYC), summing to 88 s.", "r²SCAN single point with band energies, 3 runs (72 atoms, 2×2×2 k-mesh, bands at 20 k-points): 17 to 60 s each on 16 vCPUs, summing to 96 s.", "Together these used 49 vCPU-minutes."]}}